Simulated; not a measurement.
{"material": "amorphous SiO₂/largely crystalline HfO₂ with an oxide layer of 50% Sm and 50% V", "family": "dipole layers between amorphous silica and largely crystalline hafnia", "design": {"dopant": "Sm", "codopant": "V", "share": 50}, "added_cations_1e14_per_cm2": {"Sm": 3.63, "V": 3.63}, "method": "Learned potentials made this structure. NEP89 quenched the two films, and PET-MAD relaxed them, and then, with every mass set to 25 u, melted the middle of the stack at 5000 K, held it at 3200 K for 4.5 ps, cooled it to 1400 K in 9 ps and then to 100 K, and relaxed it. r²SCAN in our DFT code at 500 eV (PAW, Γ point, dipole correction) then relaxed it for up to 12 steps, towards 0.12 eV/Å. Atoms tagged 0 stayed where the potentials put them, and those tagged 2 moved as one body. The undoped stacks' and crystalline oxides' values were calculated beforehand in our DFT code, with the same PAW files. A threshold shift is the vacuum step of a blank, which is the same stack with a layer of HfO₂, less this stack's. The learned potential is poor for open 4f shells, so it melted Y in place of Sm, and only the DFT relaxation tells the two apart. There Sm is trivalent, with its 4f electrons held in the core, so their levels are left out of the gap.", "check_against_measurements": "This method missed its check: for six elements, differences between mean shifts were 0.32 V off, where 0.25 was allowed and predicting no change gives 0.44. That supports a large change's direction, and not its size. The other quantities are unchecked. No measured shift was compared for Sm. No measured shift was compared for V.", "limits": "There is no silicon channel, gate metal or fixed charge, and the layer was put at the interface by hand. The potentials have no explicit long-range electrostatics. PET-MAD's energies favour large dipoles more than r²SCAN's do, so it probably exaggerates differences between layers. The slab's free faces can set its gap. The melt's height is fixed by an assumed volume for each oxide, which the added thickness mostly repeats.", "note": "This is one small glass. Its step scatters from glass to glass by 0.6 to 1.2 V, depending on the layer, so only the mean of many is a prediction. A state's shares are as our DFT code divides it among the atoms, and another division would give other shares.", "caution": "Some of these results are doubtful; see the notes after them.", "zero_of_the_shifts": "The blank only adds HfO₂ to HfO₂, which should shift nothing, yet its vacuum step lies 0.26 ± 0.05 V from that of the stack with no layer, for an unknown cause. So the zero of these shifts is unsure by about that much, and those from the blank were mostly more negative than the measured ones. This layer's mean shift is negative from the blank and positive from the stack with no layer, so the calculation doesn't show which way it moves a threshold.", "threshold_shift_of_all_cells_V": {"mean": -0.241, "standard_error": 0.066, "cells": 127, "mean_from_the_stack_with_no_layer": 0.026}, "r2SCAN": {"vacuum_step_hafnia_less_silica_eV": -1.657, "slab_gap_eV": 2.204, "highest_filled_state_shares": {"O": 0.95, "Si": 0.0, "Hf": 0.02, "Sm": 0.02, "V": 0.01}, "lowest_empty_state_shares": {"O": 0.24, "Si": 0.0, "Hf": 0.05, "Sm": 0.0, "V": 0.71}, "threshold_shift_V": 0.275, "largest_force_left_eV_per_angstrom": 0.912, "dopants": {"Sm": {"effective_coordination_number": 6.51, "oxygen_bond_angstrom": 2.37, "share_of_its_oxygens_on_Si": 0.05, "share_of_its_oxygens_on_Hf": 0.68}, "V": {"effective_coordination_number": 3.84, "oxygen_bond_angstrom": 1.72, "share_of_its_oxygens_on_Si": 0.06, "share_of_its_oxygens_on_Hf": 0.5}}, "Si_O_Si_bridges": 47, "oxygens_on_one_Si": 2, "O_O_bonds": 0}, "structure_from_the_learned_potentials": {"cell_angstrom": [10.5, 10.5, 30.0], "elements": "O O O O O O O O Si O Si O O O Si O Si O O Si O Si O O Si Si Si O O O Si O O O Si O Si O O O Si O O O O O O O O Si Si Si Si O Si O O O O Si O O Si O Si O Si O O O Si Si Hf O O Hf Hf O O O O Hf O O O O O Hf O Hf O O O O Hf O O Hf O Hf O Hf O O O O O O Hf O O O O Hf Hf Hf O Hf O O Hf O O O Hf O Hf O O O Hf Hf O O Hf O Hf O O O Hf O Hf O O Sm O O O O Sm O O V V Sm O V O V O O Sm O O O O O", "tags": "001010101101101100101000000111100101010101101000101000101111001110101011212122221212212111121121211212122211222212112122112122122122112111121211111111111111111111111111", "positions_angstrom": [[5.346, 7.885, 5.646], [6.791, 5.822, 6.046], [9.643, 10.177, 12.781], [0.037, 2.566, 6.862], [6.411, 6.414, 12.148], [3.437, 4.273, 8.281], [2.234, 4.218, 17.488], [1.665, 0.792, 5.894], [3.662, 8.954, 11.293], [7.522, 2.064, 10.609], [1.586, 2.216, 6.656], [7.3, 4.943, 10.116], [0.174, 8.944, 10.718], [2.336, 8.826, 7.392], [7.413, 0.687, 9.699], [1.742, 3.289, 10.12], [7.77, 0.373, 6.494], [4.191, 5.452, 6.022], [8.818, 5.52, 12.19], [1.474, 7.513, 7.868], [5.301, 1.803, 12.108], [8.383, 5.905, 6.316], [7.542, 0.557, 8.09], [5.347, 9.317, 7.842], [9.937, 8.491, 6.106], [5.214, 8.133, 8.957], [2.143, 9.734, 6.031], [0.252, 3.734, 12.136], [4.904, 8.56, 12.229], [3.882, 8.349, 9.807], [9.98, 10.317, 11.198], [5.153, 6.782, 8.041], [8.458, 3.424, 8.181], [2.34, 2.305, 12.477], [2.932, 2.97, 9.096], [5.884, 0.243, 10.094], [5.375, 6.476, 6.444], [7.395, 8.914, 12.546], [8.534, 5.994, 7.941], [2.344, 8.252, 11.852], [9.028, 3.075, 6.683], [7.535, 1.115, 13.168], [9.903, 4.886, 9.89], [8.937, 9.77, 6.195], [9.416, 1.329, 16.058], [9.098, 7.178, 5.569], [3.725, 9.862, 5.59], [1.899, 6.135, 7.089], [8.628, 10.313, 10.298], [8.52, 4.809, 9.051], [6.338, 7.987, 11.743], [2.922, 4.879, 6.85], [5.168, 9.394, 6.214], [10.449, 7.977, 7.56], [8.144, 10.093, 13.388], [0.84, 8.941, 5.327], [6.412, 8.043, 10.09], [0.323, 1.195, 11.002], [8.184, 9.709, 14.979], [1.17, 2.523, 11.446], [6.382, 10.398, 5.78], [2.355, 1.893, 8.042], [1.155, 7.686, 10.917], [4.193, 2.281, 9.811], [6.875, 2.19, 12.125], [8.192, 1.866, 5.986], [4.672, 1.108, 10.797], [2.261, 3.598, 6.058], [1.574, 7.193, 9.436], [8.988, 4.465, 5.831], [10.189, 5.111, 11.473], [7.321, 5.144, 11.745], [3.898, 2.397, 24.248], [4.306, 0.436, 17.419], [2.609, 4.15, 24.618], [5.44, 4.216, 19.335], [1.232, 4.149, 23.148], [0.11, 9.399, 22.852], [7.89, 5.892, 22.658], [7.884, 9.394, 22.657], [4.082, 7.612, 20.936], [3.894, 9.397, 24.249], [1.58, 4.158, 20.978], [5.363, 5.898, 22.85], [5.048, 7.647, 24.669], [6.758, 4.144, 20.981], [2.636, 9.397, 22.666], [2.956, 2.326, 20.625], [1.692, 2.274, 19.075], [0.352, 0.695, 19.092], [4.596, 4.6, 14.474], [7.854, 7.646, 24.61], [6.483, 9.343, 19.102], [2.918, 2.355, 15.389], [1.231, 7.65, 23.15], [9.512, 9.798, 17.904], [2.603, 0.647, 24.62], [2.82, 9.261, 20.575], [1.437, 7.662, 21.008], [3.9, 5.897, 24.246], [6.733, 0.774, 20.894], [6.483, 4.148, 23.143], [4.206, 5.894, 18.991], [10.295, 7.65, 24.673], [5.05, 4.148, 24.671], [2.606, 7.65, 24.622], [9.918, 4.382, 16.753], [1.665, 6.193, 19.032], [9.143, 9.397, 24.241], [2.64, 5.901, 22.665], [0.112, 2.399, 22.852], [5.359, 9.399, 22.853], [4.072, 4.139, 20.835], [9.145, 2.398, 24.242], [5.434, 7.54, 19.425], [3.06, 2.451, 17.26], [5.046, 0.648, 24.673], [5.652, 0.786, 19.0], [7.853, 0.65, 24.606], [10.293, 0.648, 24.67], [0.208, 7.582, 19.02], [9.221, 7.961, 20.38], [7.856, 4.15, 24.619], [6.759, 7.628, 21.029], [6.476, 0.649, 23.141], [7.887, 2.406, 22.658], [7.936, 9.455, 20.575], [0.115, 5.9, 22.857], [10.297, 4.146, 24.672], [1.502, 0.595, 20.962], [1.23, 0.649, 23.148], [9.144, 5.896, 24.244], [1.459, 9.344, 18.966], [3.811, 8.704, 18.71], [6.479, 7.649, 23.14], [5.012, 6.414, 16.469], [2.861, 5.851, 20.622], [9.516, 5.963, 18.985], [9.276, 0.505, 20.467], [2.638, 2.395, 22.666], [8.191, 5.871, 20.494], [5.36, 2.399, 22.852], [8.235, 2.435, 20.492], [6.724, 5.908, 19.075], [9.425, 6.334, 14.821], [8.212, 2.995, 16.944], [9.553, 2.326, 18.747], [2.801, 8.722, 16.269], [1.569, 5.476, 15.12], [6.952, 3.757, 12.505], [2.629, 3.786, 13.982], [7.131, 4.486, 15.782], [4.94, 3.779, 17.161], [5.485, 4.883, 15.877], [10.498, 5.821, 15.86], [0.399, 4.2, 18.914], [7.206, 0.726, 17.215], [2.915, 9.794, 17.475], [4.338, 2.438, 19.078], [8.592, 10.493, 16.548], [9.265, 4.117, 20.684], [0.681, 6.356, 11.699], [2.798, 6.299, 17.02], [3.505, 0.056, 11.154], [4.056, 0.41, 20.388], [0.495, 7.129, 16.998], [1.741, 0.62, 17.3], [6.886, 2.615, 18.91]]}, "structure_after_r2SCAN": {"cell_angstrom": [10.5, 10.5, 30.0], "elements": "O O O O O O O O Si O Si O O O Si O Si O O Si O Si O O Si Si Si O O O Si O O O Si O Si O O O Si O O O O O O O O Si Si Si Si O Si O O O O Si O O Si O Si O Si O O O Si Si Hf O O Hf Hf O O O O Hf O O O O O Hf O Hf O O O O Hf O O Hf O Hf O Hf O O O O O O Hf O O O O Hf Hf Hf O Hf O O Hf O O O Hf O Hf O O O Hf Hf O O Hf O Hf O O O Hf O Hf O O Sm O O O O Sm O O V V Sm O V O V O O Sm O O O O O", "tags": "001010101101101100101000000111100101010101101000101000101111001110101011212122221212212111121121211212122211222212112122112122122122112111121211111111111111111111111111", "positions_angstrom": [[5.346, 7.885, 5.646], [6.791, 5.822, 6.046], [9.634, 10.2, 12.784], [0.037, 2.566, 6.862], [6.388, 6.428, 12.148], [3.437, 4.273, 8.281], [2.15, 4.298, 16.924], [1.665, 0.792, 5.894], [3.648, 8.952, 11.288], [7.443, 2.142, 10.53], [1.586, 2.216, 6.656], [7.303, 4.968, 10.118], [0.19, 9.009, 10.706], [2.336, 8.826, 7.392], [7.402, 0.719, 9.688], [1.76, 3.311, 10.13], [7.77, 0.373, 6.494], [4.191, 5.452, 6.022], [8.796, 5.482, 12.233], [1.474, 7.513, 7.868], [5.256, 1.823, 12.083], [8.383, 5.905, 6.316], [7.542, 0.557, 8.09], [5.347, 9.317, 7.842], [9.937, 8.491, 6.106], [5.214, 8.133, 8.957], [2.143, 9.734, 6.031], [0.271, 3.784, 12.152], [4.894, 8.559, 12.222], [3.882, 8.344, 9.807], [10.003, 10.377, 11.213], [5.153, 6.782, 8.041], [8.458, 3.424, 8.181], [2.386, 2.423, 12.513], [2.932, 2.97, 9.096], [5.892, 0.229, 10.113], [5.375, 6.476, 6.444], [7.393, 8.94, 12.478], [8.534, 5.994, 7.941], [2.34, 8.236, 11.85], [9.028, 3.075, 6.683], [7.528, 1.153, 13.037], [9.89, 4.885, 9.906], [8.937, 9.77, 6.195], [9.058, 1.725, 15.687], [9.098, 7.178, 5.569], [3.725, 9.862, 5.59], [1.899, 6.135, 7.089], [8.651, 10.419, 10.317], [8.52, 4.809, 9.051], [6.327, 7.999, 11.722], [2.922, 4.879, 6.85], [5.168, 9.394, 6.214], [10.449, 7.977, 7.56], [8.108, 10.138, 13.309], [0.84, 8.941, 5.327], [6.414, 8.041, 10.078], [0.366, 1.243, 11.054], [8.019, 9.846, 14.907], [1.207, 2.577, 11.485], [6.382, 10.398, 5.78], [2.355, 1.893, 8.042], [1.131, 7.721, 10.909], [4.201, 2.265, 9.779], [6.819, 2.226, 12.051], [8.192, 1.866, 5.986], [4.658, 1.096, 10.778], [2.261, 3.598, 6.058], [1.563, 7.209, 9.441], [8.988, 4.465, 5.831], [10.167, 5.132, 11.483], [7.304, 5.161, 11.744], [3.808, 2.591, 23.972], [4.114, 0.546, 17.197], [2.519, 4.344, 24.342], [5.409, 4.402, 19.158], [1.143, 4.343, 22.872], [0.021, 9.594, 22.576], [7.8, 6.087, 22.381], [7.795, 9.588, 22.381], [4.003, 7.826, 20.554], [3.805, 9.591, 23.973], [1.503, 4.336, 20.692], [5.274, 6.092, 22.574], [4.959, 7.842, 24.393], [6.695, 4.358, 20.766], [2.547, 9.592, 22.389], [2.826, 2.539, 20.334], [1.554, 2.441, 18.795], [0.16, 0.913, 18.846], [4.162, 5.522, 14.951], [7.765, 7.84, 24.334], [6.326, 9.565, 18.795], [3.462, 2.576, 15.194], [1.142, 7.844, 22.874], [9.307, 10.241, 17.624], [2.514, 0.842, 24.344], [2.738, 9.463, 20.277], [1.36, 7.847, 20.707], [3.811, 6.091, 23.97], [6.602, 0.947, 20.624], [6.394, 4.343, 22.867], [4.126, 5.98, 18.749], [10.206, 7.844, 24.397], [4.961, 4.342, 24.394], [2.517, 7.844, 24.345], [9.662, 4.812, 16.428], [1.631, 6.313, 18.748], [9.054, 9.591, 23.965], [2.551, 6.095, 22.388], [0.023, 2.594, 22.576], [5.27, 9.594, 22.577], [3.996, 4.263, 20.618], [9.055, 2.593, 23.966], [5.348, 7.705, 18.942], [2.889, 2.441, 16.988], [4.957, 0.843, 24.396], [5.552, 1.005, 18.716], [7.764, 0.844, 24.33], [10.204, 0.843, 24.394], [0.202, 7.758, 18.85], [9.16, 8.252, 20.1], [7.766, 4.345, 24.343], [6.671, 7.833, 20.711], [6.387, 0.844, 22.864], [7.797, 2.601, 22.382], [7.775, 9.639, 20.298], [0.026, 6.095, 22.581], [10.208, 4.341, 24.396], [1.393, 0.799, 20.71], [1.14, 0.843, 22.872], [9.055, 6.091, 23.968], [1.307, 9.603, 18.674], [3.556, 8.803, 18.359], [6.389, 7.843, 22.864], [5.301, 7.156, 16.78], [2.811, 6.022, 20.343], [9.442, 6.222, 18.762], [9.152, 0.725, 20.244], [2.549, 2.59, 22.39], [8.112, 6.109, 20.256], [5.271, 2.594, 22.576], [8.16, 2.635, 20.24], [6.692, 6.063, 18.851], [9.3, 6.94, 14.605], [7.835, 3.47, 16.603], [9.386, 2.529, 18.441], [2.712, 8.94, 15.873], [1.344, 5.864, 14.819], [6.871, 3.783, 12.493], [2.596, 4.052, 13.994], [7.092, 5.254, 15.214], [5.564, 4.365, 17.013], [5.626, 5.683, 15.896], [10.328, 6.256, 15.591], [0.281, 4.391, 18.539], [6.9, 1.04, 16.945], [2.73, 9.936, 17.145], [4.194, 2.719, 18.621], [8.346, 10.875, 16.312], [9.174, 4.324, 20.399], [0.614, 6.412, 11.691], [2.774, 6.56, 16.658], [3.486, 0.053, 11.144], [3.921, 0.651, 20.052], [0.441, 7.43, 16.808], [1.57, 0.812, 16.9], [6.761, 2.789, 18.748]]}, "notes_on_the_results": {"known_limit": "Where our DFT code holds a lanthanide's 4f shell in the core, it uses pslibrary's PAW files with an added f projector. That projector was set by agreement with VASP, so a repeat in VASP isn't wholly independent. "}, "run_times": ["melt and quench of 2 cells with the learned potential PET-MAD, 64 runs (168 atoms): 2,203 to 5,305 s each on 4 vCPUs (AMD EPYC, Intel Xeon).", "r²SCAN relaxation in our DFT code, 128 runs (168 atoms): 153 to 782 s each on 16 vCPUs (AMD EPYC, Intel Xeon).", "HSE06 single point in our DFT code, 4 runs (168 atoms): 536 to 917 s each on 16 vCPUs (AMD EPYC)."]}